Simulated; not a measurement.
{"title": "H• breaking the Si–O back bond of (*O)₂SiF₂, from the Si side, on α-cristobalite SiO₂(101) with 4.9 F per nm² (after 1 HF)", "sort": "a radical's attack on a back bond", "process": "chemical etching, by neutral molecules or atoms in a vacuum, with no ions, light or solvent", "equation": "(*O)₂SiF₂ + H(g) → (*O)SiHF₂ + *O•", "notation": "A star marks an atom that is bound to the rest of the solid, a dot a dangling bond, and (g) one molecule or atom in the gas.", "surface": "α-cristobalite SiO₂(101) with 4.9 F per nm². The surface had already been through (*O)₃SiF + HF(g) → (*O)₂SiF₂ + *OH. Each earlier step gave the lowest such product that a search found, whatever its barrier.", "molecules": ["H, hydrogen atom"], "series": [{"series": "A radical breaks one of a surface atom's bonds (the surface: α-cristobalite SiO₂(101) with 4.9 F per nm²; the site: 1; the bond: to *O (a back bond); the atom's end groups: F₂; the atom's bonds to the solid: 2; the atom that the radical attacks: the reacting one; the earlier steps: 1 × HF)", "what_changes": "the etchant", "here": "H"}, {"series": "A radical breaks one of a surface atom's bonds (the etchant: H; the surface: α-cristobalite SiO₂(101) with 4.9 F per nm²; the site: 1; the bond: to *O (a back bond); the atom's end groups: F₂; the atom's bonds to the solid: 2; the earlier steps: 1 × HF)", "what_changes": "the atom that the radical attacks", "here": "the reacting one"}, {"series": "A radical breaks one of a surface atom's bonds (the etchant: H; the atom's end groups: F₂; the atom's bonds to the solid: 2; the atom that the radical attacks: the reacting one; the earlier steps: 1 × HF; the kind of bond: one to the solid)", "what_changes": "the surface and its site", "here": "α-cristobalite SiO₂(101) with 4.9 F per nm²; site 1; (*O)₂SiF₂; bond to *O (a back bond)"}, {"series": "A radical breaks one of a surface atom's bonds (the etchant: H; the surface: α-cristobalite SiO₂(101) with 4.9 F per nm²; the site: 1; the atom's end groups at first: F; the atom that the radical attacks: the reacting one; the kind of bond: one to the solid; the earlier steps' gas: HF)", "what_changes": "the number of earlier steps on that atom", "here": "1, (*O)₂SiF₂, bond to *O (a back bond)"}], "method": {"slab": "The slab was cut from the bulk crystal, with two sheets of tetrahedra. Its lowest layers are held at the bulk's places, and their cut bonds are capped with H. Its top was annealed with the learned potential PET-MAD-S 1.6, and r²SCAN+rVV10 then chose among several forms. For this record DFT relaxed all but the 40 held atoms of the slab's 106 (Si₃₂H₉O₅₆F₉), in a periodic cell of 12.86 by 12.86 Å at 99° (1.63 nm²) that is 22.5 Å high.", "dft": "Plane-wave PAW DFT, with a cutoff of 570 eV (around which the plane waves fade out), the Γ point alone, Gaussian smearing of 0.01 eV and a dipole correction. Each gas is one molecule in a box, at the same cutoff. Structures were converged on r²SCAN+rVV10's own forces, to 0.03 eV/Å unless a doubt says otherwise, by our optimiser, in which a learned potential only chooses the next point. Each energy is then a single point with a search for lower electronic states, magnetic ones included. The values in HSE06-D3(BJ), rev-vdW-DF2, RPBE and ωB97M-V are such single points on r²SCAN+rVV10's structures, and not those methods' own minima or saddles. RPBE has no dispersion term, so can put a state that dispersion binds, as it does a large adsorbed molecule, far too high.", "search": "Paths were searched with the potential PET-MAD (PET-MAD-S 1.6, learned from r²SCAN without spin), with D3(BJ) added. From 2 choices of reacting atoms it relaxed 98 poses with the bonds half made, tried to climb from 6 of them to saddles, and drove the bonds from 10 other starts, and found 9 paths, repeats included. 2 of the lowest paths were then tried in DFT. The record gives one that runs downhill from the gas if there is one, and otherwise the lowest, preferring those without side reactions. Each saddle has a negative curvature in DFT, and was followed down on both sides. A lower path, or another reaction altogether, may exist. Any barrier between the gas and the path's start wasn't searched for in DFT. Beside those counts, a second search from 25 new starts, with another learned potential, offered DFT two further paths. Paths that begin after some other reaction were refused. The lowest product was also sought by a second search, from new starts. Products with no other broken bond were also sought from every side of the bond. In a further try DFT led the etchant to the bond along 5 open lines, which PET-MAD had helped to choose. On a line, one of the etchant's atoms was held near points 0.2 Å apart while the rest relaxed roughly, and was then let go. Saddles were sought freely from the humps of any line that ended as asked. Of 5 starts, none gave the step's new bonds with no other change, and none took the etchant to another atom or bond.", "clusters": "A value “on a cluster” is the slab's in HSE06-D3(BJ), plus the named method's less HSE06-D3(BJ)'s on H9F2O3Si3, which is cut from each structure around the reacting atoms, with H on its 7 cut bonds. A gas is its own cluster. Those runs are the DFT code's, all-electron and scalar-relativistic, with the functionals in x2c-TZVPPall with added diffuse functions, and with no counterpoise correction. CCSD(T) is on restricted Hartree–Fock orbitals, with a frozen core and frozen natural orbitals, in x2c-TZVPPall, and MP2 adds the step to x2c-QZVPPall with diffuse functions, without extrapolating. Whatever the cluster leaves out, such as most of a molecule's binding by dispersion, stays the hybrid's. As a test of the cut, the change from r²SCAN+rVV10 to HSE06-D3(BJ) in the barrier differs by 0.04 eV between cluster and slab, or 2% of that value. The lowest product has a cluster of its own, around its reacting atoms and any other changed bonds, which is cut from the surface before the step too. No test of that cut is given.", "zero_point_terms": "They are harmonic, from the vibrations of 9 atoms at and around the reacting bonds, with all the others held.", "warnings": "The optimiser's points go through the program's interface for dynamics, which can warn of a trajectory's energy whenever the search jumps to an unrelated structure. A real change of electronic state at a given structure shows against its single point, and is then listed as a doubt."}, "known_errors": ["For five abstractions of H from silanes and germane by H or Br atoms in the gas, whose measured activation energies are 0.03 to 0.22 eV, r²SCAN+rVV10 and HSE06-D3(BJ) gave no barrier, and CCSD(T) on r²SCAN+rVV10's paths was 67% too low, so all missed our mark. The highest step of one atom's removal didn't predict the measured activation energies of eight whole etches of Si and SiO₂, and missed our mark. Three of those, all by halogens or their atoms, had a stage for which no path to a stable product was found, and the other five were off by 0.8 eV on average (about 80%).", "In a random 44 steps with a whole barrier, a harder search from another seed moved that by a mean 0.04 eV (3%), and lowered no highest saddle by over 0.05 eV, but in two it found only a barrier 0.3 or 0.5 eV (5 or 48%) higher. Of eight with a partial or stray path, it lowered one by 1.05 eV (75% of those barriers' mean). Of 11 with no barrier, it gave a saddle in one. ", "Energies are electronic ones, extrapolated to no smearing, with no zero-point, thermal or entropy terms and no spin–orbit coupling. They hold for this slab and coverage, and the slab's size wasn't varied for this case.", "A surface that earlier steps prepared may not be in its lowest form. ", "A radical's barrier depends on the side from which it comes, and even a harder search can miss the best side. "], "doubts": ["Semilocal DFT spreads an unpaired electron too widely, which usually lowers a radical's barriers, and can remove them.", "Some of these results are doubtful; see the notes after them."], "reacting_bonds": {"mechanism_searched": "The radical binds to the reacting Si atom, and the bond parts. An attack on the bond's other atom is another step.", "site_and_mechanism": "directly", "bonds_to_form": ["Si81–H107"], "bonds_to_break": ["Si81–O78"]}, "outcome": "Two saddles were found on the path.", "values": [{"quantity": "barrier", "definition": "The energy of saddle 1 less that of the path's start. It's the path's largest rise from a minimum to a later saddle. Each method takes its own largest such value, among the sound states that it calculated, so in CCSD(T) on a cluster and ωB97M-V on a cluster it's from the path's start to saddle 2.", "eV": {"r²SCAN+rVV10": 2.27, "CCSD(T) on a cluster": 2.98, "HSE06-D3(BJ)": 2.59, "rev-vdW-DF2": 1.89, "RPBE": 1.93, "ωB97M-V on a cluster": 2.82}, "agreement": "The slab's 3 methods with dispersion span 0.70 eV, or 31% of r²SCAN+rVV10's value.", "zero_point_term_to_add_eV": {"r²SCAN+rVV10": 0.11}}, {"quantity": "saddle's energy from the gas", "definition": "The energy of saddle 1 less that of the reactants apart. It's negative where the saddle lies below the gas's level. Each method takes its own largest such value, among the sound states that it calculated, so in CCSD(T) on a cluster and ωB97M-V on a cluster it's from the reactants apart to saddle 2.", "eV": {"r²SCAN+rVV10": 2.19, "CCSD(T) on a cluster": 2.95, "HSE06-D3(BJ)": 2.55, "rev-vdW-DF2": 1.82, "RPBE": 1.99, "ωB97M-V on a cluster": 2.81}, "agreement": "The slab's 3 methods with dispersion agree on the sign, and span 0.73 eV, or 33% of r²SCAN+rVV10's value. RPBE, without dispersion, has the same sign as r²SCAN+rVV10.", "zero_point_term_to_add_eV": {"r²SCAN+rVV10": 0.14}}, {"quantity": "reverse barrier", "definition": "The energy of saddle 1 less that of intermediate 1. It's the largest such rise on the way back from the path's end. Each method takes its own largest such value, among the sound states that it calculated, so in CCSD(T) on a cluster and ωB97M-V on a cluster it's from the path's end to saddle 2.", "eV": {"r²SCAN+rVV10": 0.5, "CCSD(T) on a cluster": 0.99, "HSE06-D3(BJ)": 0.78, "rev-vdW-DF2": 0.31, "RPBE": 0.59, "ωB97M-V on a cluster": 0.94}, "agreement": "The slab's 3 methods with dispersion span 0.47 eV, or 94% of r²SCAN+rVV10's value.", "zero_point_term_to_add_eV": {"r²SCAN+rVV10": -0.03}}, {"quantity": "largest rise", "definition": "Each method's own largest rise from one state to a later one, between the reactants and the products, among the states that it calculated. In r²SCAN+rVV10 it's from the path's start to saddle 1.", "eV": {"r²SCAN+rVV10": 2.27, "CCSD(T) on a cluster": 2.98, "HSE06-D3(BJ)": 2.59, "rev-vdW-DF2": 1.89, "RPBE": 1.99, "ωB97M-V on a cluster": 2.82}, "agreement": "The slab's 3 methods with dispersion span 0.70 eV, or 31% of r²SCAN+rVV10's value.", "zero_point_term_to_add_eV": {"r²SCAN+rVV10": 0.11}}, {"quantity": "adsorption energy", "definition": "The energy of the path's start less that of the reactants apart. It's negative where the gas binds, before it reacts. Only places near the reacting sites were searched.", "eV": {"r²SCAN+rVV10": -0.08, "CCSD(T) on a cluster": -0.03, "HSE06-D3(BJ)": -0.04, "rev-vdW-DF2": -0.07, "RPBE": 0.07, "ωB97M-V on a cluster": -0.01}, "agreement": "The slab's 3 methods with dispersion agree on the sign, and span 0.04 eV. RPBE, without dispersion, has the opposite sign to r²SCAN+rVV10.", "zero_point_term_to_add_eV": {"r²SCAN+rVV10": 0.03}}, {"quantity": "reaction energy", "definition": "The energy of the path's end less that of the reactants apart. It's negative where the step releases energy. The product is the minimum in which this path ends, and may not be the lowest.", "eV": {"r²SCAN+rVV10": 1.73, "CCSD(T) on a cluster": 1.96, "HSE06-D3(BJ)": 1.81, "rev-vdW-DF2": 1.53, "RPBE": 1.41, "ωB97M-V on a cluster": 1.87}, "agreement": "The slab's 3 methods with dispersion agree on the sign, and span 0.28 eV, or 16% of r²SCAN+rVV10's value. RPBE, without dispersion, has the same sign as r²SCAN+rVV10.", "zero_point_term_to_add_eV": {"r²SCAN+rVV10": 0.17}}, {"quantity": "reaction energy to the lowest product found", "definition": "The same equation's energy, to the lowest product of a separate search over sites and conformers, which a learned potential proposed and DFT relaxed. No path to that product was calculated. This case's series take this value. Its route or site: directly. In it O78 is bonded to Si54; Si81 is bonded to H107, F105, F101 and O85; H107 is bonded to Si81.", "eV": {"r²SCAN+rVV10": 1.66, "CCSD(T) on a cluster": 1.88, "HSE06-D3(BJ)": 1.74, "rev-vdW-DF2": 1.46, "RPBE": 1.37, "ωB97M-V on a cluster": 1.77}, "agreement": "The slab's 3 methods with dispersion agree on the sign, and span 0.28 eV, or 17% of r²SCAN+rVV10's value. RPBE, without dispersion, has the same sign as r²SCAN+rVV10."}], "rate_constants": {"about": "log₁₀ of rates in s⁻¹ over one saddle at one site, by harmonic transition-state theory. Each takes its method's energies, and r²SCAN+rVV10's quantum vibrations of the atoms that the zero-point terms cover, with those under 50 cm⁻¹ raised to that. The spread is that of the methods with dispersion. It isn't the whole error, since tunnelling, other paths, anharmonic motion and the other atoms' entropy are left out. None is given where a barrier is too low for the theory, or from a molecule that the method binds by under 3kT. They haven't been checked against measurements, and aren't rates of growth or etching.", "tables": [{"of": "From the gas over saddle 1. It's for a free site and an ideal gas at 1 Torr, and holds while adsorbed molecules mostly desorb again. None is given where they would mostly fill the site. In CCSD(T) on a cluster and ωB97M-V on a cluster another of the path's rises is larger, so there the step can be slower than this.", "rates": [{"celsius": 25, "log10_per_second": {"r²SCAN+rVV10": -33.9, "CCSD(T) on a cluster": -45.5, "HSE06-D3(BJ)": -40.0, "rev-vdW-DF2": -27.6, "RPBE": -30.6, "ωB97M-V on a cluster": -42.0}, "spread_in_decades": 17.9}, {"celsius": 250, "log10_per_second": {"r²SCAN+rVV10": -17.3, "CCSD(T) on a cluster": -23.9, "HSE06-D3(BJ)": -20.7, "rev-vdW-DF2": -13.6, "RPBE": -15.3, "ωB97M-V on a cluster": -21.9}, "spread_in_decades": 10.3}, {"celsius": 600, "log10_per_second": {"r²SCAN+rVV10": -8.4, "CCSD(T) on a cluster": -12.4, "HSE06-D3(BJ)": -10.5, "rev-vdW-DF2": -6.3, "RPBE": -7.3, "ωB97M-V on a cluster": -11.2}, "spread_in_decades": 6.1}]}, {"of": "Backwards from intermediate 1 over saddle 1. In ωB97M-V on a cluster another of the path's rises is larger, so there the step can be slower than this.", "rates": [{"celsius": 25, "log10_per_second": {"r²SCAN+rVV10": 4.1, "CCSD(T) on a cluster": -3.8, "HSE06-D3(BJ)": -0.6, "rev-vdW-DF2": 7.4, "RPBE": 2.5, "ωB97M-V on a cluster": -2.1}, "spread_in_decades": 11.2}, {"celsius": 250, "log10_per_second": {"r²SCAN+rVV10": 7.5, "CCSD(T) on a cluster": 3.0, "HSE06-D3(BJ)": 4.8, "rev-vdW-DF2": 9.4, "RPBE": 6.6, "ωB97M-V on a cluster": 4.0}, "spread_in_decades": 6.4}, {"celsius": 600, "log10_per_second": {"r²SCAN+rVV10": 9.3, "CCSD(T) on a cluster": 6.6, "HSE06-D3(BJ)": 7.7, "rev-vdW-DF2": 10.5, "RPBE": 8.8, "ωB97M-V on a cluster": 7.2}, "spread_in_decades": 3.9}]}]}, "states": {"about": "All of these are r²SCAN+rVV10's, unless a key names another method. An atom's number is its place in the cell, and a bonded neighbour is any atom within about 1.3 times the sum of the covalent radii, which at a saddle can be a mere contact. Energies count from the surface before the step, with any arriving gas far away. An imaginary wavenumber is from DFT's curvature along a direction that the optimiser's model gave, so its size is a lower limit. Stiff vibrations are the harmonic ones above 1300 cm⁻¹, of the atoms around the reacting bonds alone. Atoms' moments are Hirshfeld's. A slab's gap and edges are those of the whole thin slab at its k-points, surface states and underside included, so they aren't the material's own. The dipole is the whole cell's, and is positive where its positive end is on top.", "in_order": [{"state": "the surface before the step", "is": "a minimum", "lengths_Å": {"Si81–O78": 1.59}, "stiff_vibrations_per_cm": [3780], "bonded_neighbours_Å": {"O78": "Si81 1.59, Si54 1.61", "Si81": "F101 1.57, F105 1.58, O78 1.59, O85 1.60"}, "bader_charges_e": {"O78": -1.69, "Si81": 3.39}, "gap_eV": {"r²SCAN+rVV10": 7.0, "HSE06-D3(BJ)": 8.18}, "band_edges_from_the_vacuum_eV": {"r²SCAN+rVV10": {"highest_filled": -9.27, "lowest_empty": -2.26}, "HSE06-D3(BJ)": {"highest_filled": -10.19, "lowest_empty": -2.01}}, "dipole_e_Å": -0.98, "angles_deg": {"Si81–O78–Si54": 168}}, {"state": "the arriving gas", "is": "an atom of H", "bonded_neighbours_Å": {"H107": "none"}, "bader_charges_e": {"H107": 0.0}, "moments_muB": {"molecule": 1.0, "H107": 1.0}}, {"state": "the path's start", "is": "a minimum", "energy_eV": -0.08, "lengths_Å": {"Si81–H107": 4.0, "Si81–O78": 1.59}, "stiff_vibrations_per_cm": [3780], "bonded_neighbours_Å": {"O78": "Si81 1.59, Si54 1.61", "Si81": "F101 1.57, F105 1.58, O78 1.59, O85 1.60", "H107": "none"}, "bader_charges_e": {"O78": -1.69, "Si81": 3.39, "H107": 0.01}, "moments_muB": {"cell": 1.0, "H107": 0.9}, "gap_eV": {"r²SCAN+rVV10": 5.18, "HSE06-D3(BJ)": 6.95}, "dipole_e_Å": -0.98}, {"state": "saddle 1", "is": "a saddle", "energy_eV": 2.19, "lengths_Å": {"Si81–H107": 1.51, "Si81–O78": 1.9}, "angles_deg": {"O78–Si81–H107": 169}, "imaginary_wavenumber_per_cm": 488, "stiff_vibrations_per_cm": [1976, 3630], "bonded_neighbours_Å": {"O78": "Si54 1.64, Si81 1.90", "Si81": "H107 1.51, F101 1.62, F105 1.62, O85 1.63, O78 1.90", "H107": "Si81 1.51"}, "bader_charges_e": {"O78": -1.19, "Si81": 3.29, "H107": -0.59}, "moments_muB": {"cell": 1.0, "O78": 0.53, "F101": 0.14}, "gap_eV": {"r²SCAN+rVV10": 0.24, "HSE06-D3(BJ)": 0.88}, "dipole_e_Å": -0.98}, {"state": "intermediate 1", "is": "a minimum", "energy_eV": 1.69, "lengths_Å": {"Si81–H107": 1.46, "Si81–O78": 3.04}, "stiff_vibrations_per_cm": [2346, 3734], "bonded_neighbours_Å": {"O78": "Si54 1.64", "Si81": "H107 1.46, F101 1.57, F105 1.59, O85 1.60", "H107": "Si81 1.46"}, "bader_charges_e": {"O78": -0.9, "Si81": 3.25, "H107": -0.68}, "moments_muB": {"cell": -1.0, "O78": -0.83}, "gap_eV": {"r²SCAN+rVV10": 1.99, "HSE06-D3(BJ)": 3.6}, "dipole_e_Å": -0.83}, {"state": "saddle 2", "is": "a saddle", "energy_eV": 2.14, "lengths_Å": {"Si81–H107": 1.46, "Si81–O78": 2.98}, "angles_deg": {"O78–Si81–H107": 177}, "imaginary_wavenumber_per_cm": 1560, "stiff_vibrations_per_cm": [2336], "bonded_neighbours_Å": {"O78": "H106 1.19, Si54 1.63", "Si81": "H107 1.46, F105 1.57, F101 1.58, O85 1.61", "H107": "Si81 1.46"}, "bader_charges_e": {"O78": -1.18, "Si81": 3.25, "H107": -0.68}, "moments_muB": {"cell": 1.0, "O78": 0.43, "O57": 0.38}, "gap_eV": {"r²SCAN+rVV10": 0.92, "HSE06-D3(BJ)": 1.84}, "dipole_e_Å": -0.91, "other_bonds_since_the_reactants": "O78–H106 formed, and O57–H106 parted"}, {"state": "the path's end", "is": "a minimum", "energy_eV": 1.73, "lengths_Å": {"Si81–H107": 1.46, "Si81–O78": 3.14}, "stiff_vibrations_per_cm": [2334, 3658], "bonded_neighbours_Å": {"O78": "H106 0.97, Si54 1.61", "Si81": "H107 1.46, F105 1.57, F101 1.57, O85 1.62", "H107": "Si81 1.46"}, "bader_charges_e": {"O78": -1.47, "Si81": 3.25, "H107": -0.68}, "moments_muB": {"cell": 1.0, "O57": 0.83}, "gap_eV": {"r²SCAN+rVV10": 1.48, "HSE06-D3(BJ)": 3.05}, "dipole_e_Å": -0.93, "other_bonds_since_the_reactants": "O78–H106 formed, and O57–H106 parted"}]}, "structures": {"about": "Positions in Å of the reacting groups and the atoms that hold them, with the vacuum along +z. The minima and saddles are r²SCAN+rVV10's. The slab is periodic in its plane, so two bonded atoms may be printed a cell apart.", "the path's start": "Si54 4.70 0.40 11.32; O78 5.87 0.63 12.39; Si81 7.02 0.52 13.48; O85 8.50 0.61 12.87; F101 6.83 1.66 14.54; F105 6.88 -0.86 14.23; H106 6.80 -2.06 12.53; H107 10.62 -0.83 14.58", "saddle 1": "Si54 4.79 0.35 11.35; O78 6.13 0.46 12.28; Si81 7.20 0.46 13.85; O85 8.54 0.63 12.93; F101 6.17 1.67 14.14; F105 6.73 -1.07 14.10; H106 6.87 -1.81 12.50; H107 7.84 0.63 15.20", "saddle 2": "Si54 4.78 0.22 11.32; O78 6.13 0.03 12.22; Si81 8.15 0.57 14.35; O85 8.83 0.43 12.90; F101 7.16 1.80 14.35; F105 7.33 -0.75 14.64; H106 6.65 -1.03 12.15; H107 9.15 0.76 15.40", "the path's end": "Si54 4.68 0.39 11.31; O78 5.82 0.45 12.44; Si81 8.25 0.65 14.42; O85 8.70 0.47 12.88; F101 7.49 2.03 14.57; F105 7.27 -0.53 14.76; H106 6.43 -0.30 12.44; H107 9.39 0.63 15.34"}, "notes_on_the_results": {"doubts": ["By the path's end, O57–H106 parted too. The equation doesn't show that, and the energies include it."]}, "run_times": ["search for the lowest product with the learned potential PET-MAD and D3(BJ), 2 runs (106 to 107 atoms): 204 to 314 s each on 16 vCPUs (AMD EPYC, Intel Xeon).", "r²SCAN+rVV10 relaxation, with the learned potential PET-MAD choosing the steps, 11 runs (104 to 107 atoms): 32 to 297 s each on 16 vCPUs (AMD EPYC).", "r²SCAN+rVV10 single point, with a search for lower electronic states, 16 runs (104 to 107 atoms): 35 to 323 s each on 16 vCPUs (AMD EPYC, Intel Xeon).", "r²SCAN+rVV10 relaxation of a molecule in the DFT code, with the learned potential PET-MAD choosing the steps, 2 runs (1 to 2 atoms): 11 to 28 s each on 8 vCPUs (AMD EPYC).", "r²SCAN+rVV10 single point of a molecule in the DFT code, with a search for lower electronic states, 2 runs (1 to 2 atoms): 17 to 33 s each on 8 vCPUs (AMD EPYC).", "relaxations with the learned potential PET-MAD and D3(BJ) (106 atoms): 212 s on 8 vCPUs (Intel Xeon).", "search for the step's paths with the learned potential PET-MAD and D3(BJ) (107 atoms): 2,256 s on 16 vCPUs (AMD EPYC).", "starts for a second search with the learned potential PET-MAD and D3(BJ) (107 atoms): 228 s on 8 vCPUs (Intel Xeon).", "searches for saddles and their ends with a learned potential, and not DFT (107 atoms): 181 s on one shared H100.", "single points on a second search's paths with the learned potential PET-MAD and D3(BJ) (107 atoms): 72 s on 4 vCPUs (AMD EPYC).", "r²SCAN+rVV10 search for saddles and their ends in the DFT code, with the learned potential PET-MAD choosing the steps (107 atoms): 6,395 s on 16 vCPUs (AMD EPYC).", "first guesses at the step's saddles with the learned potential PET-MAD and D3(BJ) (107 atoms): 252 s on 16 vCPUs (Intel Xeon).", "relaxations with a learned potential, and not DFT (107 atoms): 73 s on one shared H100.", "checks of the proposed structures with the learned potential PET-MAD and D3(BJ) (107 atoms): 24 s on 8 vCPUs (Intel Xeon).", "rev-vdW-DF2 single point, with a search for lower electronic states, 3 runs (106 to 107 atoms): 29 to 175 s each on 16 vCPUs (AMD EPYC, Intel Xeon).", "RPBE single point, with a search for lower electronic states, 3 runs (106 to 107 atoms): 20 to 55 s each on 16 vCPUs (AMD EPYC).", "HSE06-D3(BJ) single point, with a search for lower electronic states (107 atoms): 343 s on 16 vCPUs (Intel Xeon 6975P-C).", "ωB97M-V single point, with a search for lower electronic states (107 atoms): 844 s on 16 vCPUs (AMD EPYC).", "rev-vdW-DF2 single point of a molecule in the DFT code, with a search for lower electronic states (1 atoms): 14 s on 8 vCPUs (AMD EPYC).", "RPBE single point of a molecule in the DFT code, with a search for lower electronic states (1 atoms): 9 s on 8 vCPUs (AMD EPYC).", "HSE06-D3(BJ) single point of a molecule in the DFT code, with a search for lower electronic states (1 atoms): 10 s on 8 vCPUs (AMD EPYC).", "HSE06-D3(BJ) single point, with a search for lower electronic states, 2 runs (106 to 107 atoms): 14 to 21 s each on one H100.", "rev-vdW-DF2 single points on 4 structures in the DFT code, with a search for lower electronic states (107 atoms): 209 s on 16 vCPUs (AMD EPYC).", "RPBE single points on 4 structures in the DFT code, with a search for lower electronic states (107 atoms): 139 s on 16 vCPUs (AMD EPYC).", "HSE06-D3(BJ) single points on 4 structures in the DFT code, with a search for lower electronic states (107 atoms): 55 s on one H200.", "r²SCAN+rVV10 force constants by finite differences in the DFT code, 6 runs (106 to 107 atoms): 665 to 2,037 s each on 16 vCPUs (AMD EPYC 9755, Intel Xeon 6975P-C).", "r²SCAN+rVV10 force constants by finite differences in the DFT code (1 atoms): 32 s on 8 vCPUs (AMD EPYC).", "ωB97M-V single point, with a search for lower electronic states (107 atoms): 30 s on one H200.", "search for open lines to the bond with the learned potential PET-MAD and D3(BJ) (107 atoms): 355 s on 16 vCPUs (Intel Xeon).", "r²SCAN+rVV10 search for a direct attack in the DFT code, with the learned potential PET-MAD choosing the steps, 5 runs (107 atoms): 625 to 1,044 s each on 16 vCPUs (AMD EPYC, Intel Xeon).", "search for an intact product with the learned potential PET-MAD and D3(BJ) (107 atoms): 317 s on 16 vCPUs (Intel Xeon).", "single points of a molecule or a capped cluster in HSE06-D3(BJ), ωB97M-V, r²SCAN+rVV10, in a triple-zeta basis, in the DFT code, 9 runs (1 to 17 atoms): 4 to 66 s each on 8 vCPUs (AMD EPYC, AMD EPYC 9755).", "CCSD(T) of a molecule or a capped cluster in a triple-zeta basis, with MP2 in a quadruple-zeta one, in the DFT code, 8 runs (10 to 17 atoms): 40 to 800 s each on 16 vCPUs (AMD EPYC, AMD EPYC 9755).", "CCSD(T) of a molecule or a capped cluster in a triple-zeta basis, with MP2 in a quadruple-zeta one, in the DFT code (1 atoms): 3 s on 8 vCPUs (AMD EPYC)."]}